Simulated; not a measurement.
{"property": "core-level binding energies and their shifts (XPS)", "surface": "bare TiN(100)", "species": "What this step leaves on the surface.", "step": "Dissociative adsorption, on bare TiN(100): MoCl₅ dissociates at its bond to Cl", "equation": "MoCl₅ → MoCl₄* + Cl*", "notation": "A star marks what is bound to the surface.", "molecules": ["MoCl₅, molybdenum pentachloride"], "structure_from": "r²SCAN+rVV10 in our DFT code relaxed it, after a search with a learned potential. In that functional the step's energy is -6.79 eV, where a negative one is downhill. That doesn't show that the step occurs, and the product may have lower forms.", "series": ["Core levels after a step on several surfaces: MoCl₅ dissociates at its bond to Cl, changing the surface", "Core levels after a step on bare TiN(100): MCl₅ dissociates at its bond to Cl, changing the central atom M", "Core levels after a step on bare TiN(100): a precursor of Mo dissociates at its bond to Cl, changing the rest of the precursor"], "slab": "The slab was cut from the bulk crystal, with 4 atomic layers. The lowest 2 are held at the bulk's places. Here its cell has 52 Ti, 52 N, Mo and 5 Cl in all, on 1.16 nm², which makes 0.86 of the added species per nm².", "definition": "A binding energy is the energy that takes one electron out of that atom's core shell, with the other electrons relaxed and the nuclei held, as in the main line of an X-ray photoelectron spectrum (XPS). It counts from the Fermi level. For a shift from a gas, the clean face's work function is added. A shift is this line less the other, so that a positive one is a higher binding energy. Its initial-state part is the change in the depth of the shell's Kohn–Sham level without a hole, and its final-state part is the rest, which is negative where the hole is better screened. Satellites, multiplets and vibrations are left out.", "method": "Plane-wave PAW DFT in VASP 6.6.1, in r²SCAN, RPBE and PBEsol, all on that one structure, with a cutoff of 450 eV, real-space projectors, Gaussian smearing of 0.15 eV, a Γ-centred 3×3 mesh, and the Coulomb kernel cut off across the vacuum. The PAW files are Ti_sv, N_GW, Mo_sv and Cl_GW. Each energy is the difference of two self-consistent total energies, with and without the hole (ΔSCF). The hole is spherical and has no spin, and the rest of the core is frozen. The runs are spin-polarised, with a free moment. The electron goes to the Fermi level. Our own classical correction, for a charge and its mirror image with the calculated dipole, takes out the repulsion of the hole's periodic images. Where a run lost the species' moment, it was started again with a moment held at first and then freed, and the lower state is used, unless that start failed or strongly magnetised the slab. Charges are Bader's, from critic2, and count the hole's own. They're only a rough guide to a shift, since a hole makes its atom's basin swell, and the border between two atoms of one element moves easily. So a species' gain of Bader electrons overstates what the hole draws from the slab, most of all where its atom is bonded to the surface. A bond here is a distance within about 0.4 Å of the sum of two covalent radii.", "scale": "The calculation gives only differences, so each functional is made to match one measured line of each element, which no shift depends on: Mo 3d5/2 at 227.9 eV from the Fermi level in molybdenum (as given by the X-Ray Data Booklet); Cl 2p3/2 at 207.39 eV in HCl gas (as given by Beach, 1985); Ti 2p3/2 at 453.8 eV from the Fermi level in titanium (as given by the X-Ray Data Booklet); N 1s at 405.52 eV in NH3 gas (as given by Jana and Herbert, 2023).", "known_errors": "Our lab check was on faces of metals, clean and with atoms or small molecules. r²SCAN missed 19 measured shifts of the substrate's own top atoms by 0.07 eV on average, or 20% of their mean size (RPBE by 0.06 eV and PBEsol by 0.06 eV), and by 0.1 at most, and had the right sign in 15 of the 15 of 0.2 eV or more. It missed 34 binding energies by 0.20 eV on average, or 0.05% (RPBE by 0.26 eV and PBEsol by 0.27 eV), and by 0.7 at most. In a change of those from one species or surface to another it missed by 0.29 eV, or 23% of the changes' mean size. That met our own marks. It had no case like this one, with such a species on this sort of substrate, so these values' errors may be larger. A transition metal's own line in a compound is less sure: r²SCAN missed 6 measured shifts of Ti, Cr, Fe and Co between gases by 0.45 eV on average, or 18% (HSE06 by 0.30 eV). The scale of Mo and Ti is set in a metallic crystal, and carries over to other materials less well. On such scales r²SCAN's binding energies of gases were off from measurements by -0.1 to +0.1 eV for Sn, -1.2 to -0.3 eV for Ti, -1.1 to -0.3 eV for Cr, +0.3 to +0.4 eV for Fe and +0.2 to +0.9 eV for Co (at most 0.3%), and no other element was tested. A distance between such a line and another element's has that error too, and shifts between like compounds should be surer. On the molecules by which we chose the PAW files, r²SCAN's shifts differed on average from those of all-electron PySCF, whose whole core relaxes, by 0.17 eV for Mo (3%; 4 molecules; 0.04 eV in the final-state part alone), 0.09 eV for Cl (3%; 7 molecules; 0.03 eV in the final-state part alone), 0.09 eV for Ti (3%; 3 molecules; 0.10 eV in the final-state part alone) and 0.04 eV for N (1%; 8 molecules; 0.02 eV in the final-state part alone). In tests on Al, Cu or Ru, a line moved by 0.02 eV on average and 0.07 at most with the holes twice as far apart, at the same coverage (6 holes, in PBEsol); by 0.01 eV on average and 0.02 at most with a finer k-mesh (6 holes, in PBEsol); by 0.04 eV on average and 0.14 at most with a cutoff of 600 eV and exact projectors (6 holes, in r²SCAN). At the top of a tall species the holes' distance moved one by 0.11 eV. No thicker slab of a metal was tested. No shift of a surface species from a free molecule was checked against measurements, and such a one also has the error of the face's vacuum level. The lines are for this coverage, and include the field of the species in the other cells. In three PBEsol tests outside metals, a quarter of the coverage moved a line by 0.14 to 0.37 eV, or 14 to 27% of the species' change to the vacuum level. A line also depends on its structure: bonds 0.02 Å shorter moved one molecule's Hf 4f by 0.22 eV.", "substrate": {"about": "Its own lines are of a hole in a supercell of 128 atoms of the bulk crystal, at the slab's calculated lattice. The scales' crystals have lattices of their own, so even a pure metal's line can differ a little from the one that sets its scale.", "binding_energy_eV": {"Ti 2p3/2": {"r²SCAN": 454.73, "RPBE": 454.75, "PBEsol": 454.76}, "N 1s": {"r²SCAN": 397.22, "RPBE": 397.22, "PBEsol": 397.43}}, "clean_face's_work_function_eV": {"r²SCAN": 2.71, "RPBE": 2.63, "PBEsol": 2.91}, "work_function_with_the_species_in_r²SCAN_eV": 4.47}, "lines": [{"line": "Mo 3d5/2", "atom": "Mo1", "which_is": "Mo in Cl4Mo, bonded to 4 Cl, and to N of the surface", "atoms_like_it_with_itself": 1, "bond_lengths_ang": {"Cl": [2.41, 2.41, 2.41, 2.44], "surface N": [2.03]}, "height_over_the_clean_face's_outermost_heavy_atom_ang": 2.0, "doubt": "The atom has a moment, so its measured line is split by the hole's spin, and this is only about the mean of those parts.", "binding_energy_eV": {"r²SCAN": 228.24, "RPBE": 228.17, "PBEsol": 228.18}, "shifts": [{"from": "free Mo(CO)6's Mo bonded to 6 C", "eV": {"r²SCAN": -3.9, "RPBE": -3.91, "PBEsol": -3.7}, "initial-state_part_in_r²SCAN_eV": -0.58, "final-state_part_in_r²SCAN_eV": -3.32}], "in_r²SCAN": {"bader_charge_without_and_with_the_hole_e": [1.36, 0.96], "species'_gain_of_bader_electrons_with_the_hole": 1.27, "moment_without_and_with_the_hole_muB": [1.12, 0.31], "correction_for_the_hole's_images_already_included_eV": -0.01}}, {"line": "Cl 2p3/2", "atom": "Cl2", "which_is": "Cl, bonded to Ti of the surface", "atoms_like_it_with_itself": 1, "bond_lengths_ang": {"surface Ti": [2.32]}, "height_over_the_clean_face's_outermost_heavy_atom_ang": 2.4, "binding_energy_eV": {"r²SCAN": 197.86, "RPBE": 197.84, "PBEsol": 197.84}, "shifts": [{"from": "free HCl's Cl bonded to H", "eV": {"r²SCAN": -6.82, "RPBE": -6.92, "PBEsol": -6.65}, "initial-state_part_in_r²SCAN_eV": -3.07, "final-state_part_in_r²SCAN_eV": -3.75}], "in_r²SCAN": {"bader_charge_without_and_with_the_hole_e": [-0.66, 0.0], "species'_gain_of_bader_electrons_with_the_hole": 0.52, "correction_for_the_hole's_images_already_included_eV": -0.03}}, {"line": "Cl 2p3/2", "atom": "Cl3", "which_is": "Cl in Cl4Mo, bonded to Mo, and to Ti of the surface", "atoms_like_it_with_itself": 4, "bond_lengths_ang": {"Mo": [2.44], "surface Ti": [2.46]}, "height_over_the_clean_face's_outermost_heavy_atom_ang": 2.5, "binding_energy_eV": {"r²SCAN": 198.97, "RPBE": 198.9, "PBEsol": 198.91}, "shifts": [{"from": "free HCl's Cl bonded to H", "eV": {"r²SCAN": -5.71, "RPBE": -5.86, "PBEsol": -5.58}, "initial-state_part_in_r²SCAN_eV": -1.77, "final-state_part_in_r²SCAN_eV": -3.94}], "in_r²SCAN": {"bader_charge_without_and_with_the_hole_e": [-0.63, -0.05], "species'_gain_of_bader_electrons_with_the_hole": 0.7, "range_of_the_like_atoms'_initial-state_shifts_from_this_one_eV": [-0.07, 0.12], "correction_for_the_hole's_images_already_included_eV": -0.01}}, {"line": "Ti 2p3/2", "atom": "Ti4", "which_is": "surface Ti bonded to 5 N, and to Cl of the species", "atoms_like_it_with_itself": 5, "bond_lengths_ang": {"N": [2.06, 2.13, 2.13, 2.14, 2.19], "species Cl": [2.45]}, "height_over_the_clean_face's_outermost_heavy_atom_ang": 0.0, "binding_energy_eV": {"r²SCAN": null, "RPBE": null, "PBEsol": null}, "in_r²SCAN": {"range_of_the_like_atoms'_initial-state_shifts_from_this_one_eV": [-0.08, 0.26]}}, {"line": "N 1s", "atom": "N5", "which_is": "surface N bonded to 5 Ti, and to Mo of the species", "atoms_like_it_with_itself": 1, "bond_lengths_ang": {"Ti": [2.01, 2.17, 2.17, 2.18, 2.19], "species Mo": [2.03]}, "height_over_the_clean_face's_outermost_heavy_atom_ang": 0.0, "binding_energy_eV": {"r²SCAN": 397.73, "RPBE": 397.75, "PBEsol": 397.98}, "shifts": [{"from": "the substrate's own line", "eV": {"r²SCAN": 0.51, "RPBE": 0.54, "PBEsol": 0.55}, "initial-state_part_in_r²SCAN_eV": 0.58, "final-state_part_in_r²SCAN_eV": -0.07}], "in_r²SCAN": {"bader_charge_without_and_with_the_hole_e": [-1.72, -1.46], "correction_for_the_hole's_images_already_included_eV": 0.0}}], "agreement_of_the_functionals": {"shifts_whose_sign_they_agree_on": 4, "shifts_whose_sign_they_disagree_on": 0, "their_mean_span": "0.20 eV, or 5% of the shifts' mean size"}, "clean_face's_top_atoms'_binding_energies_in_r²SCAN_eV": ["N bonded to 5 Ti, 0.0 Å deep: 396.83", "Ti bonded to 5 N, 0.2 Å deep: 454.80", "N bonded to 6 Ti, 2.2 Å deep: 397.44", "Ti bonded to 6 N, 2.2 Å deep: 454.55"], "structure": {"about": "In Å, with z along the outward normal. The atoms with lines are numbered, and the rest of the species and the slab's nearest atoms follow.", "cell_ang": [[10.77, 0.0, 0.0], [0.0, 10.77, 0.0], [0.0, 0.0, 19.0]], "atoms": ["Mo1 0.00 0.00 0.00", "Cl2 3.31 -3.99 0.38", "Cl3 2.36 0.40 0.45", "Ti4 0.55 -2.21 -1.99", "N5 0.13 -0.07 -2.03", "Cl -2.32 -0.44 0.47", "Cl 0.40 -2.33 0.45", "Cl -0.40 2.33 0.47", "Ti 0.12 -0.06 -4.03", "N 0.95 -4.23 -2.07", "N 0.53 -2.13 -4.12", "N 2.62 -1.74 -2.06", "N -1.56 -2.56 -2.08", "Ti -2.01 -0.48 -1.97", "Ti -0.31 2.06 -1.97", "Ti 2.26 0.37 -2.00", "Ti 3.06 -3.81 -1.92", "Ti -1.14 -4.63 -2.17", "Ti 0.97 -4.19 -4.18", "N 2.19 0.34 -4.12", "N -1.95 -0.48 -4.12", "N -0.29 2.00 -4.12", "Ti 2.58 -1.73 -4.16", "N 1.79 2.44 -2.06", "Ti -1.51 -2.52 -4.18", "N -2.39 1.61 -2.08", "N 5.11 -3.37 -2.09", "N -4.06 -0.90 -2.08", "N 3.44 -5.89 -2.09", "N -0.72 -6.66 -2.08", "N 4.29 0.77 -2.06"]}, "run_times": ["the ground state of a slab in VASP, in PBEsol and then RPBE and then r²SCAN (110 atoms): 4,259 s on 16 vCPUs (Intel Xeon).", "a core hole of a slab in VASP, in PBEsol and then RPBE and then r²SCAN, 5 runs (110 atoms): 4,451 to 9,395 s each on 16 vCPUs (AMD EPYC, Intel Xeon).", "a core hole of a slab in VASP, in r²SCAN and then RPBE and then PBEsol, 3 runs (110 atoms): 3,140 to 4,455 s each on 16 vCPUs (AMD EPYC)."]}